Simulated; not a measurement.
{"material": "amorphous Al₄₇Si₃₃Sr₂₀ oxide", "family": "silicate glasses and oxynitrides", "design": {"base": "Al", "second": "Si", "second_percent": 33, "third": "Sr", "third_percent": 20, "fourth": null, "fourth_percent": 0, "nitrogen": 0}, "nominal_atomic_percent": {"Al": 18.32, "O": 61.01, "Si": 12.87, "Sr": 7.8}, "method": "One cell of this glass, which learned potentials quenched from the melt and DFT then relaxed. One cell's values scatter about the glass's. Springs kept the hot anions from pairing. So fast a quench leaves more disorder than a real glass has, and the composition may really crystallise or unmix. VASP then calculated the cells in r²SCAN+rVV10 at one k-point, without spin. A cell counts as relaxed if no force is over 0.15 eV/Å. A learned potential proposes how the ions follow a strain or a field, and directions in which it slides are pinned. That can leave one cell's modulus a fifth too high. The moduli are Voigt's averages, an upper bound. Neighbours are counted within 1.32 times the cation's usual distance to its three nearest anions, and their means are over the cations. The mean bond length averages each kind of bond's median. The formation energy is from the elements' crystals and molecules, whose runs had their own cutoff and k-meshes, with no correction. The electrons' responses are plain r²SCAN's. The spectrum is of independent electrons on a finer mesh, with the empty bands raised by HSE06's shift. Tauc's line is fitted where α is 30,000 to 200,000 per cm, and no gap is given where it ends well below the cells' lowest transitions. The index is at 633 nm, from ε∞ in a finite field, with that spectrum's dispersion.", "check_against_measurements": {"summary": "Against measurements on dense films and bulk glasses of oxides and oxynitrides, this method's mean error, and its root-mean-square error in a change, were: density 1% low and 5% (45 cases); Young's modulus 18% low and 21% (29 cases); index 1% high and 3% (34 cases); dielectric constant κ 3% low and 37% (76 cases); Tauc gap 13% low and 23% (31 cases, and 1 with no value). Over amorphous materials of all sorts, they were 1% high and 2% for 50 bond lengths, and 1% high and 13% for 53 coordination numbers. No formation energy or thermal conductivity was compared.", "properties": {"density": {"bar": "met", "least_change_taken_as_resolved": "12%"}, "Young's modulus": {"bar": "missed, with an error in a change of 21% (23% among films), against a bar of 11% and 64% for predicting no change", "least_change_taken_as_resolved": "26%"}, "refractive index": {"bar": "missed, with an error in a change of 4.1% among films, against a bar of 3.5% and 19% for predicting no change", "least_change_taken_as_resolved": "7%"}, "dielectric constant κ": {"bar": "missed, with an error in a change of 37% (45% among films), against a bar of 15% and 90% for predicting no change", "least_change_taken_as_resolved": "45%"}, "Tauc gap": {"bar": "missed, with an error in a change of 23%, against a bar of 9% and 39% for predicting no change", "least_change_taken_as_resolved": "26%"}, "mean bond length": {"bar": "missed, with an error in a change of 2.7% among films, against a bar of 2% and 22% for predicting no change", "least_change_taken_as_resolved": "4%"}, "mean coordination number": {"bar": "missed, with an error in a change of 13% (15% among films), against a bar of 10% and 69% for predicting no change", "least_change_taken_as_resolved": "17%"}}}, "atoms_in_the_cell": {"Al": 18, "O": 60, "Si": 13, "Sr": 7}, "density_g_per_cm3": 2.984, "youngs_modulus_gpa": 86.208, "mean_coordination": 4.632, "mean_bond_length_angstrom": 1.963, "formation_energy_ev_per_atom": -3.186, "static_dielectric_constant": 6.727, "refractive_index": 1.585, "tauc_gap_ev": 6.05, "bulk_modulus_gpa": 67.413, "shear_modulus_gpa": 33.495, "electronic_dielectric_constant": 2.478, "hse06_gap_between_levels_at_gamma_ev": 5.304, "failures": [], "structure_from_the_learned_potential": {"cubic_cell_side_angstrom": 11.069, "positions_angstrom": {"Al": [[9.741, 5.682, 5.646], [8.248, 5.151, 1.544], [1.373, 4.962, 6.482], [9.705, 7.829, 0.381], [6.06, 7.417, 6.403], [9.181, 10.784, 0.719], [9.668, 2.174, 10.957], [3.232, 2.525, 5.066], [9.737, 0.16, 6.979], [3.996, 0.929, 1.804], [7.742, 4.204, 9.927], [8.439, 0.178, 4.128], [10.774, 1.634, 2.822], [5.605, 7.87, 9.208], [0.427, 2.6, 8.161], [4.622, 8.35, 0.662], [7.324, 9.333, 2.16], [8.641, 6.959, 8.348]], "O": [[5.362, 1.641, 2.564], [8.251, 10.884, 2.365], [9.328, 1.875, 3.892], [2.935, 8.954, 0.278], [4.66, 2.528, 7.703], [4.97, 5.995, 6.612], [2.709, 0.865, 5.205], [5.39, 9.305, 10.206], [0.349, 8.048, 0.841], [0.361, 4.315, 7.751], [2.079, 6.491, 10.792], [0.73, 0.429, 3.45], [8.98, 3.729, 0.14], [2.6, 3.584, 6.35], [5.587, 6.994, 10.774], [2.895, 3.404, 3.637], [6.122, 0.516, 9.248], [2.096, 4.784, 1.596], [3.278, 10.816, 2.897], [8.691, 5.431, 9.124], [0.346, 5.388, 5.163], [9.614, 7.961, 9.592], [7.435, 6.348, 2.616], [4.318, 0.391, 0.196], [10.23, 1.138, 1.22], [10.484, 9.766, 7.773], [6.854, 4.776, 0.489], [5.253, 8.842, 5.922], [4.97, 2.348, 5.143], [9.507, 6.842, 4.252], [6.822, 0.639, 4.628], [8.396, 0.894, 10.585], [7.707, 8.708, 3.728], [2.672, 2.073, 1.346], [6.105, 4.857, 9.256], [3.389, 4.814, 8.439], [7.031, 3.172, 3.946], [6.951, 7.606, 8.068], [4.186, 4.825, 0.144], [10.432, 10.287, 10.485], [8.861, 4.151, 5.474], [3.664, 10.819, 8.811], [9.532, 6.198, 0.877], [10.941, 2.442, 9.839], [8.529, 9.041, 0.83], [2.152, 2.411, 8.65], [9.123, 4.262, 2.819], [8.256, 0.39, 7.873], [9.641, 6.836, 6.951], [3.783, 6.967, 1.699], [4.086, 7.427, 8.543], [10.844, 1.446, 7.114], [7.655, 2.727, 8.942], [1.087, 8.63, 9.471], [2.294, 6.434, 6.766], [7.173, 6.633, 5.311], [9.452, 10.57, 5.366], [5.633, 9.086, 1.876], [1.944, 9.412, 4.62], [0.514, 3.147, 2.531]], "Si": [[5.612, 5.352, 10.69], [3.294, 3.265, 7.908], [6.01, 1.897, 3.986], [4.827, 10.833, 9.883], [8.624, 3.387, 4.063], [2.107, 3.256, 2.272], [1.655, 8.098, 10.919], [10.653, 9.253, 9.269], [7.906, 7.118, 3.944], [3.669, 6.207, 7.587], [2.104, 10.914, 4.058], [3.103, 5.801, 0.827], [7.608, 1.124, 9.126]], "Sr": [[10.942, 5.027, 10.008], [0.081, 5.72, 2.781], [11.0, 8.572, 5.647], [6.43, 3.942, 6.861], [1.878, 0.616, 10.311], [4.122, 8.502, 3.847], [4.856, 0.104, 6.692]]}}, "structure_relaxed_by_dft": {"cubic_cell_side_angstrom": 11.05, "positions_angstrom": {"Al": [[9.742, 5.67, 5.642], [8.239, 5.115, 1.523], [1.372, 4.952, 6.467], [9.683, 7.81, 0.377], [6.056, 7.405, 6.396], [9.169, 10.763, 0.712], [9.645, 2.175, 10.944], [3.222, 2.524, 5.064], [9.721, 0.15, 6.958], [3.998, 0.944, 1.798], [7.723, 4.198, 9.896], [8.421, 0.172, 4.123], [10.752, 1.622, 2.823], [5.597, 7.862, 9.195], [0.418, 2.596, 8.144], [4.613, 8.339, 0.66], [7.312, 9.316, 2.152], [8.632, 6.954, 8.333]], "O": [[5.36, 1.67, 2.55], [8.251, 10.858, 2.365], [9.31, 1.863, 3.898], [2.934, 8.951, 0.285], [4.661, 2.532, 7.701], [4.958, 5.993, 6.616], [2.686, 0.868, 5.207], [5.379, 9.295, 10.188], [0.346, 8.043, 0.837], [0.353, 4.307, 7.729], [2.078, 6.485, 10.763], [0.724, 0.406, 3.44], [8.958, 3.731, 0.143], [2.6, 3.581, 6.348], [5.579, 6.982, 10.76], [2.9, 3.398, 3.631], [6.106, 0.522, 9.222], [2.081, 4.771, 1.584], [3.292, 10.819, 2.9], [8.678, 5.426, 9.106], [0.357, 5.374, 5.139], [9.603, 7.945, 9.572], [7.42, 6.307, 2.602], [4.322, 0.404, 0.196], [10.21, 1.141, 1.218], [10.472, 9.75, 7.75], [6.832, 4.751, 0.481], [5.255, 8.838, 5.934], [4.956, 2.336, 5.145], [9.485, 6.816, 4.243], [6.802, 0.631, 4.612], [8.377, 0.894, 10.566], [7.676, 8.675, 3.719], [2.66, 2.068, 1.338], [6.091, 4.854, 9.226], [3.369, 4.812, 8.445], [7.018, 3.178, 3.982], [6.943, 7.591, 8.056], [4.17, 4.805, 0.14], [10.419, 10.279, 10.46], [8.868, 4.139, 5.48], [3.643, 10.808, 8.797], [9.516, 6.181, 0.872], [10.912, 2.448, 9.82], [8.51, 9.023, 0.82], [2.141, 2.407, 8.64], [9.109, 4.236, 2.808], [8.242, 0.381, 7.853], [9.634, 6.831, 6.938], [3.776, 6.956, 1.697], [4.068, 7.418, 8.557], [10.823, 1.441, 7.095], [7.645, 2.725, 8.914], [1.096, 8.616, 9.447], [2.283, 6.425, 6.759], [7.148, 6.601, 5.301], [9.425, 10.534, 5.355], [5.622, 9.088, 1.867], [1.967, 9.383, 4.607], [0.51, 3.135, 2.547]], "Si": [[5.594, 5.336, 10.666], [3.289, 3.264, 7.906], [5.998, 1.902, 3.984], [4.815, 10.819, 9.864], [8.617, 3.378, 4.067], [2.1, 3.252, 2.271], [1.657, 8.093, 10.901], [10.641, 9.239, 9.246], [7.884, 7.083, 3.93], [3.654, 6.205, 7.59], [2.107, 10.89, 4.051], [3.092, 5.79, 0.824], [7.596, 1.122, 9.105]], "Sr": [[10.93, 5.032, 9.981], [0.071, 5.699, 2.765], [10.994, 8.563, 5.623], [6.421, 3.946, 6.821], [1.87, 0.624, 10.305], [4.149, 8.502, 3.844], [4.835, 0.101, 6.686]]}}, "run_times": ["melt and quench on the learned potential PET-MAD-S 1.6 (with VASP's single points, to correct its pressure), 6 runs (97 to 100 atoms): 6,417 to 7,114 s each on 4 vCPUs (AMD EPYC).", "r²SCAN+rVV10 relaxation in VASP, 6 runs (97 to 100 atoms): 245 to 1,339 s each on 16 vCPUs (AMD EPYC, Intel Xeon).", "r²SCAN response to a field in VASP, 4 runs (97 to 100 atoms): 1,261 to 1,835 s each on 16 vCPUs (AMD EPYC).", "r²SCAN+rVV10 force constants in VASP, 4 runs (97 to 100 atoms): 495 to 776 s each on 16 vCPUs (AMD EPYC, Intel Xeon).", "r²SCAN+rVV10 elastic constants in VASP, 6 runs (97 to 100 atoms): 726 to 1,930 s each on 16 vCPUs (AMD EPYC, Intel Xeon).", "HSE06 levels in VASP, 4 runs (97 to 100 atoms): 166 to 195 s each on 16 vCPUs (AMD EPYC).", "r²SCAN optical spectrum in VASP, 4 runs (97 to 100 atoms): 583 to 700 s each on 16 vCPUs (AMD EPYC).", "r²SCAN response to a field in VASP (again, by damped steps, as the Born charges had missed their sum rule) (97 atoms): 1,118 s on 16 vCPUs (Intel Xeon)."]}